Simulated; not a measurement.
{"formula": "KLiCrCl6", "space_group": "C2", "property": "refractive index and optical absorption", "method": {"name": "r²SCAN+U+rVV10 by independent particles, moved to HSE06's gap, without excitons, local fields, phonons or spin–orbit coupling", "program": "dft", "known_error": "We have no test on magnets, and in our tests on 54 other crystals with direct gaps over 1.2 eV, it missed the refractive index measured below the gap by 3% on average."}, "notes": ["HSE06 can hold up moments and open a false gap in a compound that is really a metal, as many with one d electron or a mixed valence are.", "The onsets share the error of HSE06's gap. In our tests on 44 magnetic insulators of 3d metals, HSE06 missed the measured gap, mostly an edge of absorption, by 0.7 eV on average, and was usually too wide.", "Coordinates of k are in the reciprocal axes of the conventional cell.", "The remaining notes are on the crystal's structure and ground state.", "In our tests on five chlorides and bromides, the gap in r²SCAN with a U was up to 1.5 eV too narrow.", "r²SCAN+U+rVV10 can choose the wrong magnetic order, or give one to a crystal that really has none.", "With a U, an order of the d orbitals can distort a crystal far more than it really does."], "caution": "Some of these results are doubtful; see the notes after them.", "values": {"refractive_index_at_long_wavelengths": 2.29, "electronic_permittivity": 5.27, "refractive_index_at_589_nm": 1.57, "refractive_index_at_589_nm_by_polarisation": {"along b": 0.91, "at 8° from a": 1.57, "nearly perpendicular to the ab plane": 2.17}, "birefringence_at_long_wavelengths": 0.527, "birefringence_at_589_nm": 1.26, "abbe_number": null, "onset_of_direct_absorption_at_1_per_μm_eV": 1.34, "onset_above_band_gap_eV": 0.06, "onset_of_direct_absorption_at_10_per_μm_eV": 1.35, "direct_absorption_at_589_nm_per_μm": 17, "efficiency_of_an_ideal_solar_cell_0.5_μm_thick_by_direct_absorption_percent": 29.4}, "structure": {"cell": {"a": 6.303, "b": 10.709, "c": 6.766, "beta": 90.03}, "sites": [["K", "2a", 0, 0, 0], ["Li", "2b", 0, 0.6705, 0.5], ["Cr", "2b", 0, 0.335, 0.5], ["Cl", "4c", 0.1373, 0.4897, 0.6954], ["Cl", "4c", 0.1715, 0.1873, 0.6978], ["Cl", "4c", 0.21, 0.8186, 0.7034]], "relaxed_in": "r²SCAN+U+rVV10 (U = 1 eV on Cr)", "starting_structure": "a calculated one from the Alexandria database"}, "ground_state": {"method": "r²SCAN+U+rVV10", "program": "dft", "energy_above_hull_meV_per_atom": 116, "magnetic_order": "ferromagnetic", "kind_of_order_is_decided_in_this_method": false}, "notes_on_the_results": {"notes": ["Every transition is moved up by 1.12 eV, which makes the least direct gap 1.34 eV, as in HSE06. The band gap in HSE06 is 1.28 eV, and without phonons nothing is absorbed between the two.", "The transition across r²SCAN+U+rVV10's least direct gap, at a point near k = (0.17, 0, 0.21), is weak: its Kane energy 2|p|²/m is 0.03 eV, as a mean over polarisations. No transition at that point up to 3.0 eV higher has a mean Kane energy of 1 eV. But absorption is strong just above that gap, so the transition across the least direct gap doesn't describe the edge.", "Up to 8 eV, the mean ε₂, smoothed by 0.1 eV, has peaks of 12 at 1.5 eV, 2.5 at 4.7 eV, 4.1 at 6.1 eV and 1.3 at 7.2 eV.", "Light of 589 nm lies above the direct gap, so the index there is the real part of a complex one, which we haven't tested and which can change fast with the wavelength. The mean index rises by 0.1581 from 656 to 486 nm, for an Abbe number of 3.5, which doesn't count, since the crystal absorbs at or near those wavelengths.", "Sunlight (AM1.5G) offers 36.4 mA/cm² above the band gap of 1.28 eV, of which a film 500 nm thick on a mirror, with no reflection at its front, absorbs 32.6 by direct transitions. With only the radiative loss of a perfect absorber with that gap, a film's efficiency would be 29.4%. That is as uncertain as the absorption near the edge.", "The shift exceeds the gap that it corrects, so the strength of the absorption near the edge is uncertain. Where that absorption is strong, the index is uncertain too, even at long wavelengths. In a magnet one shift for all transitions is crude, and those within an ion's own shell, which colour many such crystals, are missing.", "The remaining notes are on the crystal's structure and ground state.", "The crystal's relaxation began in space group P312 with 9 atoms in the primitive cell, and didn't keep that symmetry.", "The magnetic order is undecided, since the lowest states are too close to rank with confidence."]}, "run_times": {"this_property": ["HSE06 single point with band energies (9 atoms, 32 k-points, bands at 4 k-points, spin-polarised): 41 s on 16 vCPUs (Intel Xeon).", "r²SCAN+U+rVV10 single point with independent-particle optics (9 atoms, 192 k-points, 96-point k-mesh for the optics, 82 bands, k·p interpolation between the k-points, spin-polarised): 62 s on 16 vCPUs (Intel Xeon).", "r²SCAN+U+rVV10 single point with independent-particle optics (9 atoms, 192 k-points, 1 k-point for the optics, 17 empty bands, spin-polarised): 26 s on 16 vCPUs (AMD EPYC).", "Together these used 34 vCPU-minutes."]}}